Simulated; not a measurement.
{"formula": "YAuO2", "space_group": "P6_3/mmc", "property": "Mössbauer parameters", "of": {"nucleus": "197Au"}, "method": {"name": "r²SCAN", "program": "dft", "known_error": "Those of linear gold(I) were 11 to 38% too small, and those of square-planar gold(III) up to 1.9 mm/s off, most of all where the measured one is near zero."}, "notes": ["Spin–orbit coupling is left out, which can move the gradients at and beside Au. In our tests it moved some heavy elements' by next to nothing, and Bi's in Bi₂Se₃ by over half.", "The remaining notes are on the crystal's structure and ground state.", "In our tests on compounds of Rh, Ir, Pd, Pt or Au with oxygen or a halogen, the gap in r²SCAN was typically 30 to 50% narrower than HSE06's, which may itself be too wide.", "With spin–orbit coupling a gap in r²SCAN is usually too narrow, so it needn't be nearer the real one than the gap without."], "structure": {"cell": {"a": 3.556, "c": 12.05}, "sites": [["Y", "2a", 0, 0, 0], ["Au", "2c", "1/3", "2/3", 0.25], ["O", "4f", "1/3", "2/3", 0.0824]], "relaxed_in": "r²SCAN", "starting_structure": "a calculated one from the Materials Project"}, "values": {"sites": {"Au": {"isomer_shift_mm_per_s": null, "quadrupole_splitting_mm_per_s": -3.93, "Vzz_1e21_V_per_m2": -37.0, "asymmetry": 0, "Vzz_axis": "along c (towards a neighbouring O)"}}}, "ground_state": {"method": "r²SCAN", "program": "dft", "energy_above_hull_meV_per_atom": 59, "magnetic_order": "none"}, "notes_on_the_results": {"notes": ["The parameters are for atoms at rest. Velocities are for the γ ray of 77.3 keV. The splitting has the sign of eQVzz, for the ground level's tabulated quadrupole moment Q of +547 mb (Stone, IAEA, INDC(NDS)-0833, 2021).", "At Au the isomer shift comes out as +1.23 mm/s.", "By Löwdin's projections in the DFT code, Au's d orbitals hold 9.54 electrons, and dxy + dx²−y² − (dxz + dyz)/2 − dz² is +0.40, with z along the axis of Vzz. These counts move charge from anions to cations, so they compare only between sites with like neighbours, and to about 0.03 electron. A positive imbalance makes Vzz more positive, but uneven p orbitals, which aren't counted, often outweigh it.", "The isomer shift is against a source in Pt, from the density at the nucleus by a straight line that is fitted to the measured shifts of 12 sites. It misses those by nearly a fifth of their range, so the shift isn't given as a value."]}, "run_times": {"this_property": ["r²SCAN single point with electric field gradients (8 atoms, 363 k-points): 10 s on 4 vCPUs (Intel Xeon).", "r²SCAN single point (8 atoms, 363 k-points): 8 s on 4 vCPUs (AMD EPYC).", "Together these used 72 vCPU-seconds."]}}